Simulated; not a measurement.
{"material": "amorphous SiO₂/largely crystalline HfO₂ with an oxide layer of 50% Yb and 50% Zr, at 3.6×10¹⁴ cations/cm²", "family": "thinner and thicker dipole layers between amorphous silica and largely crystalline hafnia", "design": {"dopant": "Zr", "codopant": "Yb", "share": 50, "cations": 4}, "added_cations_1e14_per_cm2": {"Yb": 1.81, "Zr": 1.81}, "method": "Learned potentials made this structure. NEP89 quenched the two films, and PET-MAD relaxed them, and then, with every mass set to 25 u, melted the middle of the stack at 5000 K, held it at 3200 K for 4.5 ps, cooled it to 1400 K in 9 ps and then to 100 K, and relaxed it. r²SCAN in VASP at 420 eV (PAW, Γ point, dipole correction) then relaxed it for up to 12 steps, towards 0.12 eV/Å. Atoms tagged 0 stayed where the potentials put them, and those tagged 2 moved as one body. A threshold shift is the vacuum step of a blank, which is the same stack with a layer of HfO₂, less this stack's. The learned potential is poor for open 4f shells, so it melted Lu in place of Yb, and only the DFT relaxation tells the two apart. There Yb is trivalent, with its 4f electrons held in the core, so their levels are left out of the gap. Our DFT code has no PAW file of Eu, Gd or Yb with 4f in the core, so VASP calculated these cells. The undoped ones are our DFT code's. The blank's layer has as many cations as this one. What HSE06 adds to the blank is taken from a blank with eight. No cell was tested for whether bonds still join the silica to the hafnia.", "check_against_measurements": "At this dose the method failed its check. With La, Al and Y, mean shifts from the blank were 0.165 V off, where predicting no shift gives 0.166, though the three came out in the measured order. From the stack with no layer, which wasn't the check's zero, they were 0.05 V off. The measured values were interpolated or scaled from other doses, and the other elements and quantities are unchecked at this one. No measured shift was compared for Yb. No measured shift was compared for Zr.", "limits": "There is no silicon channel, gate metal or fixed charge, and the layer was put at the interface by hand. The potentials have no explicit long-range electrostatics. PET-MAD's energies favour large dipoles more than r²SCAN's do, so it probably exaggerates differences between layers. The slab's free faces can set its gap. The melt's height is fixed by an assumed volume for each oxide, which the added thickness mostly repeats.", "note": "This is one small glass. Its step scatters from glass to glass by 0.6 to 1.2 V, depending on the layer, so only the mean of many is a prediction. A state's shares are of its weight inside VASP's PAW spheres, and another division would give other shares.", "zero_of_the_shifts": "The blank only adds HfO₂ to HfO₂, which should shift nothing, yet its vacuum step lies 0.21 ± 0.05 V from that of the stack with no layer, for an unknown cause. So the zero of these shifts is unsure by about that much, and those from the blank were mostly more negative than the measured ones. This layer's mean shift is negative from the blank and positive from the stack with no layer, so the calculation doesn't show which way it moves a threshold.", "threshold_shift_of_all_cells_V": {"mean": -0.121, "standard_error": 0.069, "cells": 128, "mean_from_the_stack_with_no_layer": 0.092}, "r2SCAN": {"vacuum_step_hafnia_less_silica_eV": -2.786, "slab_gap_eV": 3.16, "highest_filled_state_shares": {"O": 0.98, "Si": 0.01, "Hf": 0.01, "Yb": 0.0, "Zr": 0.0}, "lowest_empty_state_shares": {"O": 0.14, "Si": 0.0, "Hf": 0.86, "Yb": 0.0, "Zr": 0.0}, "threshold_shift_V": 1.536, "largest_force_left_eV_per_angstrom": 0.088, "dopants": {"Yb": {"effective_coordination_number": 5.12, "oxygen_bond_angstrom": 2.235, "share_of_its_oxygens_on_Si": 0.55, "share_of_its_oxygens_on_Hf": 0.82}, "Zr": {"effective_coordination_number": 4.14, "oxygen_bond_angstrom": 2.016, "share_of_its_oxygens_on_Si": 0.78, "share_of_its_oxygens_on_Hf": 0.33}}, "Si_O_Si_bridges": 38, "oxygens_on_one_Si": 20, "O_O_bonds": 0}, "structure_from_the_learned_potentials": {"cell_angstrom": [10.5, 10.5, 28.0], "elements": "O O Si O O O O O O Si Si Si Si O O Si O Si O O O Si Si O O Si O O Si O O O O Si O Si Si O O Si O O O O O O O O Si O O O Si O O O O Si Si Si Si O Si Si O O O O O Si O O Hf O O Hf O Hf Hf O O O Hf Hf O O Hf O Hf O Hf O O O Hf O Hf O O O O O Hf O O O O O O O O O O O O O O O O Hf O O Hf Hf O O O Hf O O Hf Hf O O O Hf O O Hf Hf O Hf Hf Hf O Yb O O O O Zr Yb O Zr O", "tags": "11001001010010001110111011101010100111100110100101100101011000010011101021212121212121112222221211111221222211121111211111121122221122221221212211111111111", "positions_angstrom": [[7.044, 3.283, 18.796], [4.292, 8.572, 9.952], [0.344, 5.976, 6.272], [9.718, 9.804, 5.461], [4.318, 4.054, 10.655], [4.152, 6.838, 7.959], [7.251, 0.693, 5.345], [10.188, 3.692, 12.68], [0.529, 8.757, 7.58], [8.235, 9.16, 10.504], [0.458, 9.596, 8.952], [3.5, 6.407, 6.532], [5.958, 4.801, 16.177], [6.832, 5.11, 6.822], [0.654, 3.058, 8.004], [5.507, 4.121, 6.691], [7.206, 10.221, 9.8], [3.135, 6.827, 13.215], [7.964, 5.425, 9.22], [6.113, 8.684, 7.965], [2.72, 2.4, 9.265], [4.292, 2.953, 9.49], [9.058, 4.889, 12.853], [4.323, 5.068, 6.075], [1.7, 9.183, 9.949], [3.021, 9.02, 10.874], [5.001, 1.629, 10.178], [5.189, 3.599, 8.199], [1.112, 2.074, 9.19], [5.562, 2.706, 5.819], [9.005, 5.9, 11.599], [8.28, 10.356, 7.548], [3.606, 7.751, 14.456], [6.818, 10.139, 8.232], [4.544, 0.043, 5.429], [1.31, 2.183, 15.859], [4.699, 0.966, 11.656], [7.583, 7.72, 10.248], [9.642, 9.231, 9.748], [5.759, 1.071, 5.982], [3.595, 9.379, 7.579], [5.628, 3.864, 14.875], [8.629, 1.654, 12.629], [9.48, 6.137, 7.202], [0.584, 1.031, 12.861], [8.721, 3.647, 7.553], [3.735, 7.748, 5.57], [3.382, 10.474, 11.538], [0.486, 8.895, 5.945], [0.253, 2.226, 10.602], [9.587, 5.764, 14.177], [1.92, 6.02, 6.75], [4.563, 8.34, 8.383], [1.004, 9.001, 14.122], [1.916, 9.595, 5.501], [6.422, 5.617, 11.273], [0.292, 7.362, 5.376], [7.731, 6.179, 10.602], [0.336, 10.486, 14.065], [8.717, 0.44, 6.077], [3.476, 9.358, 5.951], [0.119, 4.393, 5.794], [10.071, 3.192, 6.788], [10.11, 2.132, 12.115], [9.642, 1.796, 6.075], [0.574, 0.648, 8.576], [2.805, 7.813, 11.96], [1.326, 1.801, 17.484], [5.902, 0.036, 12.171], [8.234, 5.179, 7.69], [1.879, 5.928, 13.776], [5.866, 0.78, 7.578], [6.592, 5.966, 21.128], [6.373, 8.646, 18.365], [4.843, 7.079, 20.837], [8.304, 4.736, 18.38], [6.59, 4.593, 22.6], [4.314, 8.879, 18.725], [1.344, 3.302, 22.228], [7.166, 8.766, 14.553], [3.093, 4.593, 22.599], [6.501, 0.879, 19.069], [8.343, 8.552, 22.224], [2.796, 9.282, 15.301], [1.345, 9.807, 20.642], [1.754, 8.98, 17.086], [8.282, 1.662, 18.467], [9.979, 0.671, 19.075], [3.091, 5.966, 21.126], [3.092, 9.843, 22.6], [10.093, 0.719, 21.124], [10.092, 4.595, 22.601], [3.093, 2.152, 22.655], [6.593, 7.402, 22.653], [5.041, 2.656, 18.519], [1.344, 4.557, 20.644], [1.343, 3.524, 18.676], [9.882, 6.141, 18.936], [7.611, 4.531, 16.437], [0.376, 6.914, 16.116], [2.629, 2.928, 15.32], [8.341, 4.557, 20.645], [8.343, 3.302, 22.228], [10.328, 8.606, 18.664], [10.093, 2.154, 22.652], [3.092, 7.402, 22.651], [4.843, 1.831, 20.838], [10.093, 7.405, 22.652], [4.43, 9.0, 16.725], [0.07, 3.198, 15.494], [1.5, 5.034, 17.406], [8.341, 9.807, 20.64], [8.29, 7.846, 16.794], [8.379, 1.596, 16.609], [7.629, 4.224, 13.203], [4.27, 5.726, 12.983], [8.342, 7.082, 20.837], [2.994, 7.352, 18.867], [7.118, 6.24, 18.98], [7.463, 10.483, 13.342], [5.088, 4.358, 17.443], [5.819, 6.38, 15.902], [8.28, 7.972, 18.794], [6.592, 0.716, 21.128], [3.148, 2.985, 19.12], [6.536, 1.338, 14.575], [10.092, 9.845, 22.594], [1.344, 8.552, 22.224], [4.842, 9.804, 20.643], [1.344, 1.834, 20.837], [1.092, 7.108, 17.994], [1.163, 10.292, 18.462], [4.844, 4.555, 20.642], [6.593, 2.152, 22.654], [6.593, 9.843, 22.599], [4.843, 8.55, 22.226], [3.115, 0.029, 19.002], [8.342, 1.833, 20.836], [3.092, 0.716, 21.128], [4.573, 1.975, 14.938], [1.342, 7.082, 20.836], [6.275, 8.209, 16.214], [10.092, 5.967, 21.128], [4.844, 3.301, 22.226], [1.158, 0.644, 15.337], [9.362, 7.984, 14.858], [4.813, 1.677, 16.886], [4.611, 2.256, 12.723], [9.321, 10.187, 14.511], [3.757, 0.236, 14.546], [5.396, 4.333, 12.32], [7.987, 2.82, 14.935], [9.759, 3.32, 18.64], [0.843, 5.157, 15.201], [8.509, 9.331, 12.063]]}, "structure_after_r2SCAN": {"cell_angstrom": [10.5, 10.5, 28.0], "elements": "O O Si O O O O O O Si Si Si Si O O Si O Si O O O Si Si O O Si O O Si O O O O Si O Si Si O O Si O O O O O O O O Si O O O Si O O O O Si Si Si Si O Si Si O O O O O Si O O Hf O O Hf O Hf Hf O O O Hf Hf O O Hf O Hf O Hf O O O Hf O Hf O O O O O Hf O O O O O O O O O O O O O O O O Hf O O Hf Hf O O O Hf O O Hf Hf O O O Hf O O Hf Hf O Hf Hf Hf O Yb O O O O Zr Yb O Zr O", "tags": "11001001010010001110111011101010100111100110100101100101011000010011101021212121212121112222221211111221222211121111211111121122221122221221212211111111111", "positions_angstrom": [[6.925, 3.805, 18.669], [4.303, 8.629, 9.949], [0.344, 5.976, 6.272], [9.718, 9.804, 5.461], [4.254, 4.168, 10.599], [4.152, 6.838, 7.959], [7.251, 0.693, 5.345], [10.125, 3.898, 12.576], [0.529, 8.757, 7.58], [8.226, 9.23, 10.519], [0.458, 9.596, 8.952], [3.5, 6.407, 6.532], [5.848, 5.161, 16.01], [6.832, 5.11, 6.822], [0.654, 3.058, 8.004], [5.507, 4.121, 6.691], [7.207, 10.292, 9.804], [3.106, 7.013, 13.209], [7.94, 5.43, 9.215], [6.113, 8.684, 7.965], [2.726, 2.416, 9.248], [4.267, 3.024, 9.461], [9.016, 5.092, 12.771], [4.323, 5.068, 6.075], [1.71, 9.194, 9.913], [3.026, 9.125, 10.83], [5.016, 1.75, 10.174], [5.189, 3.599, 8.199], [1.125, 2.078, 9.166], [5.562, 2.706, 5.819], [8.963, 6.09, 11.52], [8.28, 10.356, 7.548], [3.512, 7.951, 14.468], [6.818, 10.139, 8.232], [4.544, 0.043, 5.429], [1.256, 2.537, 15.786], [4.636, 1.104, 11.624], [7.564, 7.822, 10.148], [9.665, 9.296, 9.822], [5.759, 1.071, 5.982], [3.595, 9.379, 7.579], [5.576, 4.119, 14.768], [8.599, 1.79, 12.417], [9.48, 6.137, 7.202], [0.566, 1.377, 12.955], [8.721, 3.647, 7.553], [3.735, 7.748, 5.57], [3.332, 10.608, 11.461], [0.486, 8.895, 5.945], [0.282, 2.312, 10.567], [9.496, 6.015, 14.083], [1.92, 6.02, 6.75], [4.563, 8.34, 8.383], [0.947, 9.328, 14.093], [1.916, 9.595, 5.501], [6.354, 5.783, 11.214], [0.292, 7.362, 5.376], [7.68, 6.292, 10.523], [0.266, 10.8, 14.106], [8.717, 0.44, 6.077], [3.476, 9.358, 5.951], [0.119, 4.393, 5.794], [10.071, 3.192, 6.788], [10.091, 2.335, 12.037], [9.642, 1.796, 6.075], [0.574, 0.648, 8.576], [2.785, 7.986, 11.966], [1.262, 2.284, 17.431], [5.829, 0.178, 12.154], [8.234, 5.179, 7.69], [1.813, 6.148, 13.728], [5.866, 0.78, 7.578], [6.469, 6.543, 20.97], [6.279, 9.132, 18.258], [4.72, 7.656, 20.679], [8.17, 5.249, 18.248], [6.468, 5.17, 22.442], [4.199, 9.307, 18.621], [1.222, 3.879, 22.07], [7.067, 9.111, 14.502], [2.971, 5.17, 22.441], [6.406, 1.42, 18.943], [8.22, 9.129, 22.066], [2.72, 9.518, 15.234], [1.223, 10.384, 20.483], [1.718, 9.334, 17.036], [8.2, 2.186, 18.37], [9.902, 1.209, 18.95], [2.969, 6.543, 20.968], [2.97, 10.42, 22.442], [9.97, 1.296, 20.966], [9.97, 5.172, 22.443], [2.97, 2.729, 22.497], [6.47, 7.979, 22.495], [4.944, 3.121, 18.382], [1.222, 5.134, 20.486], [1.241, 3.986, 18.6], [9.735, 6.69, 18.818], [7.494, 4.908, 16.318], [0.224, 7.332, 16.01], [2.608, 3.154, 15.202], [8.218, 5.134, 20.487], [8.22, 3.879, 22.07], [10.191, 9.131, 18.473], [9.97, 2.731, 22.494], [2.969, 7.978, 22.493], [4.72, 2.408, 20.68], [9.97, 7.982, 22.494], [4.337, 9.303, 16.645], [0.035, 3.567, 15.416], [1.381, 5.493, 17.336], [8.218, 10.384, 20.482], [8.159, 8.144, 16.676], [8.349, 1.965, 16.534], [7.595, 4.404, 13.105], [4.234, 5.912, 12.976], [8.22, 7.658, 20.678], [2.891, 7.744, 18.808], [6.977, 6.738, 18.857], [7.425, 10.759, 13.232], [4.939, 4.781, 17.27], [5.741, 6.73, 15.688], [8.179, 8.47, 18.631], [6.47, 1.293, 20.97], [3.055, 3.476, 19.014], [6.491, 1.6, 14.471], [9.969, 10.422, 22.436], [1.221, 9.129, 22.066], [4.72, 10.381, 20.485], [1.222, 2.41, 20.679], [0.96, 7.568, 17.874], [1.048, 10.776, 18.268], [4.721, 5.132, 20.484], [6.471, 2.729, 22.496], [6.471, 10.42, 22.441], [4.72, 9.127, 22.068], [2.984, 0.462, 18.843], [8.22, 2.41, 20.678], [2.97, 1.293, 20.97], [4.506, 2.219, 14.84], [1.22, 7.659, 20.678], [6.176, 8.537, 16.123], [9.969, 6.544, 20.97], [4.721, 3.878, 22.068], [0.998, 0.95, 15.444], [9.196, 8.288, 14.664], [4.763, 2.068, 16.797], [4.527, 2.411, 12.672], [9.236, 10.482, 14.469], [3.648, 0.496, 14.518], [5.322, 4.506, 12.241], [7.824, 3.143, 14.892], [9.636, 3.858, 18.506], [0.722, 5.528, 15.17], [8.418, 9.362, 12.115]]}, "run_times": ["melt and quench of 2 cells with the learned potential PET-MAD, 64 runs (155 atoms): 2,494 to 3,785 s each on 4 vCPUs (AMD EPYC, Intel Xeon).", "r²SCAN relaxation in VASP, 128 runs (155 atoms): 905 to 5,719 s each on 16 vCPUs (AMD EPYC, Intel Xeon).", "HSE06 single point in VASP, 4 runs (155 atoms): 1,157 to 1,692 s each on 16 vCPUs (AMD EPYC, Intel Xeon)."]}